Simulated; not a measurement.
{"material": "P4/mmm TiAlN₂(001) [rock salt (100)] on P4₁2₁2 Ti₅Si₄(001)", "family": "joints between two conductors", "design": {"substrate": "Ti5Si4", "film": "TiAlN2", "fit": 1}, "method": "One abrupt interface between two stoichiometric slabs in vacuum, at 0 K, with the film strained to the substrate. Indices are on the axes of each space group's standard setting. Each crystal was relaxed beforehand in r²SCAN+rVV10 in VASP. The learned potential PET-MAD ranked its faces and endings, and with D3 chose the arrangement, and but for magnetic metals and some other magnets set the film's thinning and inner displacements and each slab's far face, which DFT holds as they are. r²SCAN+rVV10 in our DFT code (PAW, 480 eV, dipole correction) relaxed up to 6 Å on each side of the interface, and the same atoms of each slab alone, for up to three pairs of endings. The values are those of the pair with the highest work of separation less the cost of its two cuts, which is the potential's less what the bare slabs gain in DFT.", "check_against_measurements": {"summary": "The works were compared with published values for 30 pairs. The 6 pairs of solid elements, whose values rest on estimated surface energies, were 0.27 J/m² off (root mean square), but the 24 of a metal on a carbide, nitride or boride, mostly measured as liquid drops and then raised by 28% (the median by which the solid metals' calculated surface energies exceed their liquids' measured surface tensions), were 1.3 J/m² too high on average, and their differences hardly beat predicting none (1.15 against 1.26 J/m²). The work functions of 41 faces, nearly all of elements, were 0.31 eV off, and 0.11 eV too low on average. Works between other compounds, and the distance, are unchecked. About a fifth of the library was added after this comparison: most of its magnets, ordered alloys and semimetals, every crystal of over 24 atoms, and those with Pr, Nd or a noble gas.", "properties": {"work of separation": {"bar": "missed, with an error in a change of 1.18 J/m², against a bar of 0.45 and 1.44 for predicting no change", "least_change_taken_as_resolved": "1.45 J/m²"}, "contact potential": {"bar": "missed, with an error in a change of 0.41 eV, against a bar of 0.30 and 0.82 for predicting no change", "least_change_taken_as_resolved": "0.45 eV"}}}, "warnings": ["Under this face, TiAlN₂'s ordered cell has planes with unlike shares of Al and Ti, where a random alloy's are alike. So its bare levels and the values belong to this ordering and ending, and needn't be the alloy's.", "Only those faces of Ti₅Si₄ that have small cells were tried, so it may have one of lower energy.", "TiAlN₂ is a small ordered cell, which stands for a crystal whose mixed atoms are usually disordered.", "Nothing tests how far the two crystals would react in time, or whether this interface could be grown. Other faces, endings or oxygen contents can give very different values."], "substrate": {"formula": "Ti5Si4", "space_group": "P4_12_12", "lattice_lengths_A": [6.679, 6.679, 12.144], "face": "(001)", "cells_in_the_ending": 1, "outer_planes_before_relaxing": "Ti, Ti at 0.4 Å, Si₂ at 0.9 Å, Ti₂ at 1.5 Å", "on_the_relaxed_bare_face": "each element's outermost atom lies at a depth of 0.0 Å for Ti and 0.4 Å for Si", "bare_work_function_eV": 3.6}, "film": {"formula": "TiAlN2", "space_group": "P4/mmm", "lattice_lengths_A": [2.923, 2.923, 4.207], "face": "(001)", "cells_in_the_ending": 1, "outer_planes_before_relaxing": "TiN, AlN at 2.1 Å", "on_the_relaxed_bare_face": "each element's outermost atom lies at a depth of 0.0 Å for N, 0.0 Å for Ti and 2.0 Å for Al", "note": "The lattice lengths are the unstrained crystal's, and the bare levels the strained film's.", "bare_work_function_eV": 1.73}, "fit": "5 cells of TiAlN₂(001) on 1 of Ti₅Si₄(001), with [2-10] along [100], in 44.6 Å² and 96 atoms; the film is strained by +2.2% and +2.2% in the plane and −1.2% along its normal", "values": {"work_of_separation_J_per_m2": 3.03, "shortest_distance_across_A": 1.98, "contact_potential_eV": -1.87}, "standard_errors": {}, "definitions": {"work_of_separation_J_per_m2": "The energy to part the interface into two relaxed slabs, with the film still strained.", "shortest_distance_across_A": "The shortest distance between an atom of the substrate and one of the film.", "contact_potential_eV": "The film's work function less the substrate's, on the bare faces that join."}, "search": ["the learned potential PET-MAD, with D3's dispersion, relaxed 96 placings of 6 pairs of endings, and has a work of separation of 3.02 J/m² for this one", "Ti₅Si₄ ends, before relaxing and in one cell of its face, in Ti, Ti at 0.4 Å, Si₂ at 0.9 Å, Ti₂ at 1.5 Å", "TiAlN₂ ends, before relaxing and in one cell of its face, in TiN, AlN at 2.1 Å", "TiAlN₂'s indices are on its ordered cell's axes, and its (001) is the (100) face of its parent rock salt"], "other_endings": ["in the same DFT with Ti₅Si₄ ending in Si, Ti at 0.4 Å, Ti at 0.8 Å, Ti at 1.2 Å (the cut goes through a plane of Si₂, and leaves it partly filled, with Si), which ranks 0.34 J/m² behind: contact potential −2.30 eV and work of separation 2.83 J/m², with a bare work function of 4.03 eV for Ti₅Si₄ and N–Si nearest across (its joined cell's furthest atom, of Si, moved 0.49 Å)", "in the same DFT with Ti₅Si₄ ending in Si, Ti at 0.4 Å, Ti at 0.8 Å, Ti at 1.2 Å (the cut goes through a plane of Si₂, and leaves it partly filled, with Si) and TiAlN₂ ending in AlN, TiN at 2.1 Å, which ranks 0.49 J/m² behind: contact potential −1.31 eV and work of separation 2.68 J/m², with a bare work function of 4.03 eV for Ti₅Si₄, a bare work function of 2.71 eV for TiAlN₂ and N–Si nearest across (its joined cell's furthest atom, of Al, moved 1.37 Å; less sure, for a rearranged joined cell and the start of a reaction or of mixing)"], "bonding": "shortest distance across 1.98 Å (N–Si, the film's atom first); contacts within 1.17 times their covalent radii and 0.7 Å of both atoms' shortest: N–Si 2.2 per nm² at 1.98 Å, N–Ti 6.7 per nm² at 2.10–2.37 Å, Ti–Si 6.7 per nm² at 2.59–2.67 Å, Ti–Ti 13.5 per nm² at 2.71–3.12 Å", "structure": {"cell_A": [[6.679, 0.0, 0.0], [0.0, 6.679, 0.0], [0.0, 0.0, 38.4]], "symbols": "Ti Si Si Ti Ti Si Si Ti Ti Ti Si Si Ti Ti Si Si Ti Ti Ti Si Si Ti Ti Si Si Ti Ti Ti Si Si Ti Ti Si Si Ti Ti Al N Ti N Al N Ti N Al N Ti N Al N Ti N Al N Ti N Al N Ti N Al N Ti N Al N Ti N Al N Ti N Al N Ti N Al N Ti N Al N Ti N Al N Ti N Al N Ti N Al N Ti N", "substrate_atoms": 36, "positions_from_the_learned_potential_A": [[3.33, 1.01, 7.59], [5.16, 2.88, 7.5], [1.51, 5.89, 7.88], [6.63, 1.05, 8.35], [3.36, 4.35, 8.41], [1.94, 2.44, 9.06], [4.74, 6.33, 9.13], [6.65, 4.37, 9.4], [4.48, 2.19, 9.92], [2.34, 0.05, 10.36], [0.28, 2.02, 10.68], [4.31, 4.7, 10.82], [2.36, 3.32, 11.42], [5.69, 0.03, 11.47], [0.94, 5.3, 12.0], [3.65, 1.34, 12.19], [5.65, 3.32, 12.55], [1.14, 1.14, 12.94], [3.32, 5.65, 13.33], [1.37, 3.67, 13.73], [5.3, 0.97, 13.85], [6.66, 5.67, 14.3], [3.27, 2.29, 14.55], [4.71, 4.25, 15.0], [1.92, 0.22, 15.33], [0.04, 2.36, 15.5], [2.25, 4.47, 16.11], [4.36, 6.67, 16.13], [6.42, 4.88, 16.64], [2.3, 1.97, 16.95], [4.49, 3.16, 17.39], [1.48, 6.56, 18.22], [5.94, 1.13, 17.75], [2.81, 4.47, 18.83], [0.48, 3.26, 18.42], [5.13, 5.62, 18.61], [4.15, 1.68, 30.81], [3.47, 6.35, 30.9], [3.48, 6.35, 28.77], [4.14, 1.68, 28.76], [4.14, 1.68, 26.72], [3.48, 6.35, 26.72], [3.47, 6.36, 24.65], [4.15, 1.68, 24.68], [4.17, 1.68, 22.61], [3.46, 6.36, 22.65], [3.45, 6.38, 20.59], [4.14, 1.68, 20.69], [5.48, 5.69, 30.81], [4.81, 3.68, 30.9], [4.81, 3.68, 28.77], [5.48, 5.68, 28.76], [5.48, 5.68, 26.72], [4.81, 3.68, 26.72], [4.83, 3.68, 24.65], [5.48, 5.69, 24.68], [5.49, 5.69, 22.59], [4.84, 3.68, 22.64], [4.79, 3.64, 20.5], [5.46, 5.7, 20.65], [1.47, 0.35, 30.81], [0.8, 5.02, 30.9], [0.8, 5.02, 28.77], [1.47, 0.34, 28.76], [1.47, 0.34, 26.72], [0.81, 5.02, 26.72], [0.79, 5.02, 24.65], [1.47, 0.34, 24.69], [1.44, 0.36, 22.58], [0.79, 5.03, 22.64], [0.8, 5.02, 20.54], [1.48, 0.34, 20.53], [2.81, 4.35, 30.81], [2.13, 2.34, 30.9], [2.14, 2.35, 28.77], [2.81, 4.35, 28.76], [2.81, 4.35, 26.72], [2.14, 2.35, 26.72], [2.13, 2.33, 24.65], [2.81, 4.35, 24.69], [2.8, 4.34, 22.68], [2.11, 2.32, 22.62], [2.19, 2.32, 20.48], [2.81, 4.33, 20.82], [0.14, 3.02, 30.81], [6.14, 1.01, 30.9], [6.15, 1.01, 28.77], [0.14, 3.01, 28.76], [0.14, 3.01, 26.72], [6.15, 1.01, 26.72], [6.15, 1.01, 24.65], [0.14, 3.01, 24.69], [0.14, 2.99, 22.56], [6.17, 1.01, 22.61], [6.15, 1.04, 20.36], [0.15, 3.02, 20.57]], "relaxed_positions_A": [[3.33, 1.01, 7.59], [5.16, 2.88, 7.5], [1.51, 5.89, 7.88], [6.63, 1.05, 8.35], [3.36, 4.35, 8.41], [1.94, 2.44, 9.06], [4.74, 6.33, 9.13], [6.65, 4.37, 9.4], [4.48, 2.19, 9.92], [2.34, 0.05, 10.36], [0.28, 2.02, 10.68], [4.31, 4.7, 10.82], [2.36, 3.32, 11.42], [5.69, 0.03, 11.47], [0.94, 5.3, 12.0], [3.65, 1.34, 12.19], [5.65, 3.32, 12.55], [1.14, 1.14, 12.94], [3.32, 5.65, 13.33], [1.37, 3.67, 13.73], [5.29, 0.97, 13.86], [6.65, 5.67, 14.31], [3.26, 2.29, 14.56], [4.72, 4.24, 15.01], [1.92, 0.24, 15.33], [0.01, 2.37, 15.5], [2.25, 4.48, 16.1], [4.38, 6.66, 16.14], [6.42, 4.85, 16.64], [2.25, 1.99, 16.95], [4.47, 3.14, 17.4], [1.43, 6.57, 18.23], [5.92, 1.13, 17.78], [2.79, 4.47, 18.86], [0.45, 3.29, 18.46], [5.15, 5.6, 18.63], [4.14, 1.68, 30.87], [3.47, 6.35, 30.96], [3.47, 6.35, 28.84], [4.14, 1.68, 28.83], [4.14, 1.68, 26.78], [3.47, 6.35, 26.78], [3.47, 6.37, 24.71], [4.14, 1.68, 24.73], [4.16, 1.69, 22.64], [3.46, 6.37, 22.69], [3.46, 6.39, 20.59], [4.13, 1.67, 20.71], [5.48, 5.69, 30.87], [4.8, 3.68, 30.96], [4.81, 3.68, 28.84], [5.47, 5.68, 28.83], [5.48, 5.68, 26.78], [4.81, 3.68, 26.78], [4.83, 3.67, 24.71], [5.47, 5.69, 24.74], [5.48, 5.68, 22.62], [4.84, 3.67, 22.68], [4.81, 3.63, 20.46], [5.46, 5.69, 20.7], [1.47, 0.34, 30.87], [0.79, 5.01, 30.96], [0.8, 5.02, 28.84], [1.47, 0.34, 28.83], [1.47, 0.34, 26.78], [0.8, 5.02, 26.78], [0.78, 5.03, 24.71], [1.47, 0.34, 24.75], [1.44, 0.36, 22.6], [0.78, 5.03, 22.69], [0.78, 5.03, 20.53], [1.47, 0.35, 20.56], [2.81, 4.35, 30.87], [2.13, 2.34, 30.96], [2.14, 2.34, 28.84], [2.8, 4.35, 28.83], [2.8, 4.35, 26.78], [2.14, 2.34, 26.78], [2.12, 2.33, 24.71], [2.81, 4.34, 24.73], [2.8, 4.33, 22.7], [2.1, 2.32, 22.66], [2.19, 2.33, 20.45], [2.81, 4.34, 20.84], [0.13, 3.02, 30.87], [6.14, 1.01, 30.96], [6.14, 1.01, 28.84], [0.13, 3.01, 28.83], [0.13, 3.01, 26.78], [6.14, 1.01, 26.78], [6.15, 1.01, 24.71], [0.14, 3.01, 24.75], [0.14, 2.99, 22.59], [6.16, 1.01, 22.65], [6.15, 1.04, 20.36], [0.15, 3.01, 20.62]], "largest_force_eV_per_A": 0.027}, "run_times": ["structure search with the learned potential PET-MAD and D3 (96 atoms): 227 s on 16 vCPUs (AMD EPYC).", "r²SCAN+rVV10 relaxation of a slab in our DFT code, 7 runs (36 to 96 atoms): 49 to 588 s each on 16 vCPUs (AMD EPYC, Intel Xeon).", "r²SCAN+rVV10 single point of a slab in our DFT code, 7 runs (36 to 96 atoms): 40 to 253 s each on 16 vCPUs (Intel Xeon)."]}